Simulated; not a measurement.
{"formula": "Ba2MgSeO6", "space_group": "Fm-3m", "property": "relaxed structure and formation energy", "method": {"name": "r²SCAN", "program": "dft", "known_error": "On oxides and halides in our tests, it missed measured formation enthalpies by 0.07 eV per atom and volumes by 1% on average. Its competing phases and elements may have used any of our builds. Put on one zero, their energies agreed within 0.13 meV per atom in nine of ten, but about one magnetic run in fifty ended in another state."}, "notes": ["A learned potential took the relaxation's first steps, and DFT finished it. No distortion of lower symmetry was looked for, except any that an order of spins or orbitals brings, so the crystal may be unstable against one.", "The hull is built from a list of measured and predicted phases of these elements, in the same method. Most of those were relaxed by a learned potential and then loosely by DFT, which in a few left the potential's cell as it was.", "The formation energy is relative to bcc Ba, hcp Mg, trigonal Se and O₂ molecules.", "Our list of phases has no other structure of this formula, so none was compared.", "The gap in r²SCAN is typically 20 to 30% too narrow, by our tests."], "structure": {"cell": {"a": 7.967}, "sites": [["Ba", "8c", 0.25, 0.25, 0.25], ["Mg", "4a", 0, 0, 0], ["Se", "4b", 0.5, 0.5, 0.5], ["O", "24e", 0.2701, 0, 0]], "relaxed_in": "r²SCAN", "before_relaxation": {"source": "a calculated one from the Alexandria database", "space_group": "Fm-3m", "cell": {"a": 8.074}, "sites": [["Ba", "8c", 0.25, 0.25, 0.25], ["Mg", "4a", 0, 0, 0], ["Se", "4b", 0.5, 0.5, 0.5], ["O", "24e", 0.2694, 0, 0]]}}, "values": {"formation_energy_eV_per_atom": -2.235, "energy_above_hull_meV_per_atom": 36, "cohesive_energy_eV_per_atom": 4.77, "band_gap_eV": 1.53, "gap_is_direct": true, "least_direct_gap_eV": 1.53, "density_g_per_cm3": 6.22, "volume_Å3_per_atom": 12.64, "magnetic_order": "none", "dimensions_of_bonding": 3, "is_polar": false, "nearest_neighbours_Å": {"Se–O": 1.83, "Mg–O": 2.15, "Ba–O": 2.82}, "neighbours": {"Ba": "12 O at 2.82 Å [BaO₁₂ cuboctahedron]", "Mg": "6 O at 2.15 Å [MgO₆ octahedron]", "Se": "6 O at 1.83 Å [SeO₆ octahedron]", "O": "1 Se at 1.83 Å, 1 Mg at 2.15 Å and 4 Ba at 2.82 Å"}, "shortest_distances_of_other_pairs_Å": {"Ba–Mg": 3.45, "Ba–Ba": 3.98}, "lowest_mixture_of_other_formulas": [{"formula": "BaSeO4", "space_group": "Pnma", "share_of_atoms": 0.6, "formation_energy_eV_per_atom": -1.875, "structure_is_from": "the Materials Project"}, {"formula": "BaO", "space_group": "Fm-3m", "share_of_atoms": 0.2, "formation_energy_eV_per_atom": -2.759, "structure_is_from": "the Materials Project"}, {"formula": "MgO", "space_group": "Fm-3m", "share_of_atoms": 0.2, "formation_energy_eV_per_atom": -2.973, "structure_is_from": "the Materials Project"}], "energy_above_that_mixture_meV_per_atom": 36}, "notes_on_the_results": {"notes": ["Through its 12 O, Ba shares faces with 6 Ba, 4 Mg and 4 Se, and corners with 12 Ba. Through its 6 O, Mg shares faces with 8 Ba, and corners with 6 Se. Through its 6 O, Se shares faces with 8 Ba, and corners with 6 Mg.", "No moments survive from a start with parallel spins.", "The band gap is direct, at Γ."]}, "run_times": {"relaxation_and_ground_state": ["The learned potential PET-MAD, first guess at the structure, which DFT may not use (10 atoms): 10 s on 4 vCPUs (Intel Xeon).", "r²SCAN single point, 2 runs (10 atoms): 8 s (4×4×4 k-mesh, spin-polarised) and 10 s (7×7×7 k-mesh) on 4 vCPUs (AMD EPYC).", "r²SCAN relaxation (10 atoms, 4×4×4 k-mesh, 4 steps): 11 s on 4 vCPUs (AMD EPYC).", "r²SCAN single point with band energies, 2 runs (10 atoms, 4×4×4 k-mesh): 9 s (bands at 2 k-points) and 10 s (bands at 32 k-points) on 4 vCPUs (AMD EPYC).", "Together these used 3.9 vCPU-minutes."]}}